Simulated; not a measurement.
{"material": "amorphous Al₈₀Mg₁₄Ta₆ oxide", "nominal_atomic_percent": {"Al": 32.13, "Mg": 5.62, "O": 59.84, "Ta": 2.41}, "how_its_cells_were_made": "The learned potential PET-MAD-S 1.6 cooled 6 melts of about 100 atoms (starting temperature 3200 to 3500 K) at 71 to 78 K/ps, with its pressure corrected to DFT's, to 45% of their starting temperature, and then to 300 K in a few ps. VASP, in r²SCAN+rVV10 without spin, then relaxed each glass's atoms and volume at 0 K. Springs kept the hot anions from pairing. So fast a quench leaves more disorder than a real glass has, and the composition may really crystallise or unmix.", "cell": "Number 3 of 6. One cell's values scatter about the glass's.", "atoms_in_the_cell": {"Al": 32, "Mg": 6, "O": 59, "Ta": 2}, "structure": {"method": "A learned potential's quench, last relaxed in r²SCAN+rVV10 by our DFT code.", "cubic_cell_side_angstrom": 10.21, "positions_angstrom": {"Al": [[0.44, 7.27, 6.53], [9.98, 6.55, 1.02], [8.27, 8.2, 2.6], [8.5, 4.46, 9.55], [5.97, 5.18, 6.06], [3.3, 6.87, 4.73], [0.86, 3.51, 0.98], [3.17, 2.96, 7.65], [1.55, 4.53, 5.84], [7.42, 9.4, 0.21], [0.06, 8.64, 9.16], [7.43, 2.84, 4.51], [8.76, 4.93, 6.37], [0.42, 5.96, 3.68], [8.54, 10.19, 7.26], [5.15, 0.37, 4.3], [3.74, 4.85, 10.07], [1.05, 1.56, 6.27], [5.66, 8.01, 3.26], [0.21, 2.76, 3.41], [7.85, 7.75, 5.75], [7.81, 0.73, 2.74], [4.21, 3.01, 4.92], [1.7, 1.17, 9.44], [7.44, 5.75, 3.38], [5.56, 3.54, 2.16], [2.5, 8.22, 2.11], [4.63, 8.3, 9.59], [0.16, 9.26, 4.46], [9.83, 2.8, 8.1], [5.99, 6.21, 0.52], [4.85, 8.11, 6.4]], "Mg": [[0.04, 0.14, 1.54], [2.4, 0.71, 3.87], [2.5, 9.45, 7.06], [1.15, 5.36, 8.69], [2.66, 4.73, 2.72], [7.54, 7.15, 8.49]], "O": [[8.94, 8.16, 0.96], [2.92, 4.35, 8.65], [4.11, 0.21, 2.85], [7.06, 0.92, 7.16], [6.77, 4.79, 7.56], [1.37, 2.39, 4.65], [1.5, 5.97, 6.9], [1.25, 0.02, 5.43], [0.79, 8.63, 7.57], [0.66, 4.32, 2.75], [5.74, 10.16, 9.94], [4.9, 2.6, 8.01], [5.43, 8.96, 4.82], [0.65, 2.6, 9.58], [6.62, 1.27, 4.02], [2.35, 1.24, 7.72], [8.83, 9.24, 5.81], [6.22, 6.52, 2.28], [7.51, 5.76, 9.97], [7.39, 7.6, 4.05], [3.13, 8.23, 5.73], [1.03, 3.22, 7.01], [3.95, 1.31, 5.15], [6.52, 7.7, 6.9], [6.68, 9.21, 2.25], [8.29, 0.56, 1.04], [4.33, 6.52, 9.94], [8.5, 9.14, 8.77], [5.84, 3.4, 5.54], [10.07, 4.86, 5.12], [6.36, 7.89, 9.99], [0.79, 1.96, 1.94], [1.45, 9.44, 2.89], [5.26, 4.5, 0.74], [9.83, 4.74, 0.48], [1.27, 6.86, 2.08], [8.23, 3.14, 6.14], [0.33, 7.52, 4.74], [8.03, 2.83, 8.97], [2.18, 5.59, 4.37], [4.19, 3.63, 3.28], [9.49, 4.59, 8.07], [6.98, 4.02, 3.12], [3.58, 8.91, 0.76], [0.87, 9.95, 9.99], [3.84, 7.48, 3.12], [9.04, 6.33, 2.7], [2.43, 4.37, 0.89], [9.83, 1.18, 7.36], [0.39, 6.97, 9.61], [4.77, 6.31, 5.54], [4.19, 8.72, 7.96], [3.23, 3.81, 6.07], [9.1, 9.66, 3.25], [8.8, 2.15, 3.55], [5.74, 1.93, 1.57], [8.93, 6.76, 6.84], [7.46, 5.49, 5.16], [3.16, 1.5, 0.14]], "Ta": [[6.68, 2.7, 7.54], [4.54, 0.61, 0.99]]}}, "density": {"method": "The volume that VASP's r²SCAN+rVV10 gave after the learned potential's quench.", "known_error": "It was 4% from the measured density (root mean square) in 45 oxide glasses and dense films.", "g_per_cm3": 3.61}, "thermal_conductivity": {"method": "Calculated by the harmonic theory of Allen and Feldman, in r²SCAN+rVV10 without spin, by our plane-wave PAW DFT code. That relaxed the cell's atoms again at its volume, to 0.003 eV/Å, and found its force constants by perturbation theory, at 500 eV and Γ. They were interpolated to 4×4×4 wavevectors, with the long-ranged forces of the Born charges. A mode's diffusivity sums its couplings to the others by the heat flux, and we gave that sum's delta function a Gaussian's standard deviation of 1.5 meV, which is four spacings of the lower half of the modes. The modes have Bose–Einstein statistics, and the structure is frozen at every temperature. Anharmonicity, the long free paths of sound waves, any electrons' heat and a film's interfaces are left out.", "known_error": "It usually reads low, and it failed its check on films. For about 55 bulk oxide glasses at room temperature, it gave a median 0.8 of the measured value, and 0.65 to 1.1 for eight in ten. About a quarter of those were measured as diffusivities, which we multiplied by our own heat capacities. For 19 oxide and nitride films the median was 0.8 too, but that range was 0.5 to 1.6, and it predicted the changes between one laboratory's films no better than assuming none. In–Zn and In–Ga–Zn oxides read 0.45 to 0.75, and no oxide of Hf or Zr could be checked. Other temperatures are nearly unchecked, and the cold values can be much lower still, as Si₃N₄'s was at 100 K.", "at_300_k_w_per_m_k": 1.4, "along_x_y_and_z_at_300_k_w_per_m_k": [1.45, 1.37, 1.38], "by_temperature_w_per_m_k": {"100 K": 0.517, "150 K": 0.836, "200 K": 1.08, "250 K": 1.26, "300 K": 1.4, "400 K": 1.57, "500 K": 1.67, "600 K": 1.72}}, "dielectric_response": {"method": "Perturbation theory in r²SCAN+rVV10 by our DFT code, on a shifted 2×2×2 mesh, with the ions' part from the harmonic modes at Γ. One soft mode can dominate that part in a cell.", "known_error": "These weren't themselves checked against measurements. In 356 oxide cells both constants were a median 2% above those of a method in VASP, whose static constant erred by about 25% against measured oxides. That one was 1.6 to 1.8 times too high for five of nine films with much La or Zr, and only 0.4 to 0.6 of the four highest measured constants, those of Nb₂O₅, SrTa₂O₆, LaLuO₃ and a bismuth borate.", "electronic_dielectric_constant": 2.92, "static_dielectric_constant": 9.94, "mean_born_charges_e": {"Al": 2.79, "Mg": 2.08, "O": -1.88, "Ta": 4.66}}, "run_times": ["r²SCAN+rVV10 relaxation, perturbation theory with a field and Allen–Feldman sums in our DFT code (99 atoms): 349 s on 16 vCPUs (AMD EPYC)."]}